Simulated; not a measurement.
{"formula": "MgZn4", "space_group": "Cmcm", "property": "electric field gradients and quadrupole couplings", "method": {"name": "r²SCAN", "program": "dft", "known_error": "In our tests on 74 crystals, 83 quadrupole couplings of various elements lay typically 10% from the measured ones, and within 25% four times in five, though small ones can be far off."}, "notes": ["The gradients are for atoms at rest. Vzz is the tensor's principal value of largest size. A coupling is the size of eQVzz/h, for the isotope's tabulated quadrupole moment Q (Stone, IAEA, INDC(NDS)-0833, 2021). A site's number counts its element's sites in the structure's order."], "caution": "Some of these results are doubtful; see the notes after them.", "values": {"sites": {"Mg": {"Vzz_1e21_V_per_m2": 0.12, "asymmetry": 0.98, "isotope": "25Mg", "quadrupole_coupling_size_MHz": 0.569, "highest_NQR_line_MHz": 0.151}, "Zn1": {"Vzz_1e21_V_per_m2": -3.96, "asymmetry": 0.52, "Vzz_axis": "towards a neighbouring Zn", "isotope": "67Zn", "quadrupole_coupling_size_MHz": 11.7, "highest_NQR_line_MHz": 3.34}, "Zn2": {"Vzz_1e21_V_per_m2": 0.38, "asymmetry": 0.92, "Vzz_axis": "along a", "isotope": "67Zn", "quadrupole_coupling_size_MHz": 1.12, "highest_NQR_line_MHz": 0.3}, "Zn3": {"Vzz_1e21_V_per_m2": 4.29, "asymmetry": 0.11, "Vzz_axis": "along c (towards a neighbouring Zn)", "isotope": "67Zn", "quadrupole_coupling_size_MHz": 12.6, "highest_NQR_line_MHz": 3.79}}}, "structure": {"cell": {"a": 4.244, "b": 12.749, "c": 5.769}, "sites": [["Mg", "4c", 0, 0.4018, 0.25], ["Zn", "4a", 0, 0, 0], ["Zn", "4c", 0, 0.6232, 0.25], ["Zn", "8f", 0, 0.1971, 0.0069]], "relaxed_in": "r²SCAN", "starting_structure": "a calculated one from the Alexandria database"}, "ground_state": {"method": "r²SCAN", "program": "dft", "energy_above_hull_meV_per_atom": 80, "magnetic_order": "none"}, "notes_on_the_results": {"notes": ["At Zn2, a coarser mesh of k-points changes the gradient by 19%.", "At Mg, a coarser mesh of k-points may change the gradient by up to a quarter, or by 0.04 × 10²¹ V/m² where it is small.", "Where the asymmetry is near 1, Vzz's sign and axis say little."]}, "run_times": {"this_property": ["r²SCAN single point with electric field gradients, 2 runs (10 atoms): 15 s (1,200 k-points) and 18 s (2,700 k-points) on 16 vCPUs (AMD EPYC)."]}}